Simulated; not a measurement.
{"formula": "Ni4B3", "space_group": "C2/c", "property": "electron–phonon coupling and superconductivity", "method": {"name": "Harmonic phonons and their coupling to the electrons by linear response in PBEsol, without spin–orbit coupling, and then the isotropic Eliashberg equations, with an assumed μ* of 0.13, the conventional value (arXiv:cond-mat/9604124), which we take at the phonons' root mean square energy", "program": "dft", "known_error": "In our tests on 33 superconductors, which were without spin–orbit coupling, it missed the measured transition temperatures by a factor of about two on average, and 19 values of λ that are inferred from experiment by a factor of 1.4."}, "notes": ["The mesh of phonons stands for a supercell 12 Å wide. The electrons' smearing of 0.4 eV, with which the phonons were calculated, can hide a weak charge-density wave. For the sums over the Fermi surface, the phonons and their coupling were interpolated onto a much denser mesh.", "A transition temperature of zero means that none was found down to 0.1 K.", "It's in PBEsol since the DFT code's linear response in r²SCAN could have outlasted the time that we give a run."], "values": {"electron_phonon_coupling_lambda": 0.31, "lambda_by_the_element_that_moves": {"Ni": 0.23, "B": 0.08}, "three_lowest_branches_share_of_lambda_percent": 18, "most_strongly_coupled_share_of_the_zone_that_gives_half_of_lambda_percent": 40, "superconducting_temperature_K": 0.0, "superconducting_temperature_at_other_mu_star_K": {"0.10": 0.2, "0.16": 0}, "superconducting_temperature_anisotropic_K": 0.0, "sommerfeld_coefficient_with_phonon_enhancement_mJ_per_K2_per_mol_of_formula_units": 9.5, "states_of_both_spins_at_fermi_level_per_eV_per_atom": 0.44, "plasma_energy_eV": 2.9, "root_mean_square_fermi_speed_1e6_m_per_s": 0.25, "coupling_weighted_logarithmic_mean_phonon_energy_meV": 27, "coupling_weighted_root_mean_square_phonon_energy_meV": 38, "lambda_times_mean_square_phonon_energy_meV2": 450, "phonon_energy_below_which_half_of_lambda_lies_meV": 26, "highest_phonon_energy_meV": 91}, "structure": {"cell": {"a": 6.302, "b": 4.856, "c": 7.796, "beta": 101.69}, "sites": [["Ni", "8f", 0.0455, 0.2478, 0.4959], ["Ni", "8f", 0.207, 0.4288, 0.7914], ["B", "4e", 0, 0.919, 0.25], ["B", "8f", 0.2353, 0.0759, 0.9399]], "relaxed_in": "r²SCAN", "starting_structure": "a measured one from the Crystallography Open Database"}, "ground_state": {"method": "r²SCAN", "program": "dft", "energy_above_hull_meV_per_atom": 0, "magnetic_order": "none"}, "notes_on_the_results": {"notes": ["The values aren't for the structure given, but for the one to which it relaxes again in PBEsol, where its volume is 0.9% smaller.", "With an eighth of the points on the mesh for the Fermi surface, λ comes out 3% lower. The full mesh's density of states is within 3% of the converged one. The phonons' own mesh wasn't refined. At q = (0, 0, 0.5), q = (0.5, 0.5, −0.5) and q = (1, 0, −0.5) in the reciprocal axes of the cell that is given, where a distortion would double the primitive cell, the phonons are merely interpolated, so an instability there could be missed."]}, "run_times": {"this_property": ["PBEsol single point (14 atoms, 75 k-points): 6 s on 4 vCPUs (AMD EPYC).", "PBEsol single point (14 atoms, 845 k-points): 10 s on 16 vCPUs (AMD EPYC).", "PBEsol relaxation (14 atoms, 300 k-points, 10 steps): 21 s on 16 vCPUs (AMD EPYC).", "PBEsol DFPT electron–phonon coupling with its ground state, Boltzmann resistivity and Eliashberg equations (14 atoms, 432 k-points, 16-point q-mesh, 8,192-point fine k- and q-mesh): 6.5 h on 60 vCPUs (Intel Xeon).", "Together these used 389 vCPU-hours."]}}